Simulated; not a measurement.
{"formula": "K2Pu2Cl7", "space_group": "Cmmm", "property": "orbital make-up of the electronic states", "method": {"name": "r²SCAN+U (U = 1 eV on Pu), with Löwdin's projections of the states", "program": "dft", "known_error": "We haven't tested it with a U on an f shell, and without a U another choice of orbitals often changes a share by 10 to 60% of itself, and typically moves a centre by 0.1 eV, or by 0.3 for an early metal's d and 0.7 for a metal's p."}, "notes": ["The DFT code projects the states on free atoms' orbitals, made orthogonal by Löwdin's method, and our own script averages over energy, so counts and shares are approximate.", "A shell's centre is the mean energy of the middle 80% of its filled states, over all its element's atoms, and its marks are the means around their 10% and 90% points. Its count includes its share of the bonds, so a formally empty shell has one too.", "Energies are from the Fermi level, and states are counted down to −12 eV, or −17 for K 3p, Pu 6d and Cl 3p. A shell may have gaps between its marks, so its centre is a mean and needn't be a level. Weight in a distant band can pull a mark far out, and the centre too.", "The U lowers the filled states of the shell that it acts on and raises the empty ones, so these figures depend on its size.", "In reality the 5f states of Pu are much changed by spin–orbit coupling and by correlation, which are left out, so their figures are only a rough guide.", "Densities of states are of both spins, and are converged to about 5%, except beside narrow peaks and in dips. Those at the Fermi level are averaged over about 0.1 eV, so beside a steep edge they take in its tail.", "The empty d shell of K isn't projected on, though those of Ca, Sr and Ba are. So the other atoms' figures take in part of that weight, and can read up to about a fifth higher than they would beside one of those three.", "The rest of the states lies in shells that aren't named, such as most elements' outer s, or in no orbital, as between the atoms. Most metals' empty p shells aren't projected on, so their neighbours' counts and shares take in part of that weight.", "The d shell of Pu is wide enough to take in part of the neighbours' states, so its weight in the filled states and at the Fermi level can be too high.", "The remaining notes are on the crystal's structure and ground state.", "In our tests, r²SCAN+U put plutonium's dihalides, Pu₂Cl₅ and Pu₂Br₅ 40 to 110 meV per atom below mixtures of the metal and the trihalide. That is doubtful, since a study of the phase diagram of Pu and PuCl₃ found no lower chloride (Los Alamos report LADC-5728).", "The ground state's moments on plutonium are the spins alone, without the orbital moments that spin–orbit coupling brings. The real moments on plutonium, and their order, may be quite different, and in many such metals they vanish.", "r²SCAN+U can choose the wrong magnetic order, or give one to a crystal that really has none."], "caution": "The crystal's structure or ground state is in some doubt; see the notes after the results.", "structure": {"cell": {"a": 9.091, "b": 10.419, "c": 7.276}, "sites": [["K", "4g", 0.2555, 0, 0], ["Pu", "4j", 0, 0.2219, 0.5], ["Cl", "2c", 0.5, 0, 0.5], ["Cl", "4k", 0, 0, 0.2693], ["Cl", "8m", 0.25, 0.25, 0.2579]], "relaxed_in": "r²SCAN+U (U = 1 eV on Pu)", "starting_structure": "a calculated one from the Alexandria database"}, "values": {"filled_shells": {"K 3p": {"electrons_per_atom": 5.9, "centre_eV": -15.39, "lower_mark_eV": -15.5, "upper_mark_eV": -15.3}, "Pu 6d": {"electrons_per_atom": 1.2, "centre_eV": null, "lower_mark_eV": null, "upper_mark_eV": -4.8}, "Pu 5f": {"electrons_per_atom": 5.6, "centre_eV": -1.4, "lower_mark_eV": -2.4, "upper_mark_eV": -0.6}, "Cl 3p": {"electrons_per_atom": 5.5, "centre_eV": -5.09, "lower_mark_eV": -6.0, "upper_mark_eV": -4.2}}, "states_at_the_fermi_level_per_eV_per_atom": 0.74, "mean_states_per_eV_per_atom_in_ranges_from_the_fermi_level": {"−1.5 to 0 eV": 0.31, "−0.3 to 0 eV": 0.3, "0 to 0.3 eV": 0.3, "0 to 1.5 eV": 0.2}, "shares_at_the_fermi_level_percent": {"Pu 5f": 96, "Cl 3p": 2, "Pu 6d": 1, "the rest": 1}, "states_at_the_fermi_level_per_eV_per_atom_of_its_element": {"Pu 6d": 0.043, "Pu 5f": 3.87, "Cl 3p": 0.026}}, "ground_state": {"method": "r²SCAN+U", "program": "dft", "energy_above_hull_meV_per_atom": 15, "magnetic_order": "ferromagnetic", "kind_of_order_is_decided_in_this_method": false}, "notes_on_the_results": {"notes": ["Part of Pu 6d lies far down, among the s bands, which pull its lower mark down to −9.5 eV, and can pull its centre too, which comes out at −5.65 eV, so neither is given as a value.", "Within 1.5 eV of the Fermi level the density of states, per eV and atom and averaged over about 0.1 eV, is highest (1.43) at −1.00 eV. It stays above half of that from −1.13 to −0.93 eV. Unaveraged, it is under 0.002, as in a gap or a very light band, from about −0.88 to −0.12 eV.", "The remaining notes are on the crystal's structure and ground state.", "The lowest calculated mixture of competing phases rests on the fitted energy of Pu, with which that metal's compounds can be off by 1 eV for each of its atoms. Alloys and other metal-rich compounds of Pu are left out in r²SCAN+U, and one of them might lower the mixture.", "The magnetic order is undecided, since the lowest states are too close to rank with confidence.", "The electrons with a U may settle in several states, and this is the lowest that a search found in this cell.", "The crystal comes out as a metal with its U, which suits insulators: a U favours moments, and an order of charges or orbitals that would open a gap can be missed."]}, "run_times": {"this_property": ["r²SCAN+U single point with density of states (11 atoms, 5×5×5 k-mesh, 900-point k-mesh for the density of states, spin-polarised): 1.9 min on 16 vCPUs (Intel Xeon)."]}}